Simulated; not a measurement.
{"material": "amorphous C₆₀B₃₀H₁₀ at 1.807 g/cm³", "nominal_atomic_percent": {"B": 30.0, "C": 60.0, "H": 10.0}, "how_its_cells_were_made": "Learned potentials (NEPs) cooled 6 melts of about 110 atoms (starting temperature 3700 to 4000 K) at 8 to 35 K/ps, at the stated density. Of several coolings of each, the amorphous one of lowest energy was annealed by the learned potential PET-MAD. The amorphous ones were 6 from NEP89. VASP, in r²SCAN+rVV10 without spin, then relaxed each glass's atoms at 0 K. Springs hindered gas molecules from forming while it was hot. The density is an input. So fast a quench leaves far more dangling bonds than a real film has, and the composition may really crystallise or unmix.", "cell": "Number 1 of 6. One cell's values scatter about the glass's.", "atoms_in_the_cell": {"B": 33, "C": 66, "H": 11}, "structure": {"method": "A learned potential's quench, last relaxed in r²SCAN+rVV10 by our DFT code.", "cubic_cell_side_angstrom": 10.217, "positions_angstrom": {"B": [[2.66, 7.0, 7.02], [1.73, 0.82, 2.92], [9.57, 4.47, 0.84], [0.02, 4.17, 6.46], [8.32, 7.26, 8.3], [10.17, 9.14, 0.01], [0.99, 3.38, 0.25], [1.14, 5.5, 8.26], [0.93, 9.23, 6.51], [0.92, 1.72, 0.75], [0.02, 7.58, 2.15], [0.32, 6.21, 4.37], [0.97, 2.67, 8.3], [3.73, 4.99, 4.2], [7.93, 0.42, 1.93], [9.21, 2.92, 6.85], [5.89, 7.43, 9.52], [9.21, 2.67, 2.1], [3.52, 1.82, 7.31], [9.07, 4.02, 4.43], [7.32, 1.97, 3.72], [5.35, 6.53, 5.64], [7.61, 6.78, 4.43], [3.14, 1.14, 5.13], [8.0, 6.44, 0.38], [2.36, 4.28, 6.76], [3.06, 6.56, 9.63], [7.0, 9.75, 8.14], [6.15, 0.75, 5.63], [9.65, 6.24, 6.18], [10.16, 6.57, 9.86], [4.77, 1.04, 1.45], [8.35, 8.12, 0.86]], "C": [[0.04, 9.69, 7.67], [5.62, 0.12, 7.95], [1.73, 2.32, 9.6], [7.92, 3.0, 4.74], [2.63, 4.58, 1.61], [5.01, 0.75, 9.07], [3.4, 1.67, 1.04], [8.04, 0.41, 7.36], [10.09, 8.81, 8.71], [3.91, 1.59, 8.8], [7.57, 6.76, 1.87], [3.17, 2.67, 5.01], [6.18, 0.91, 4.07], [9.83, 4.93, 2.29], [6.78, 8.81, 9.35], [3.69, 0.53, 6.44], [6.11, 6.74, 4.34], [8.96, 5.37, 10.02], [0.96, 9.92, 5.09], [2.17, 0.31, 4.31], [0.49, 8.82, 2.89], [6.1, 6.82, 1.88], [9.76, 2.84, 0.64], [4.0, 6.41, 0.64], [1.37, 7.72, 6.43], [8.07, 2.43, 5.99], [1.67, 5.81, 9.74], [7.48, 6.95, 7.04], [0.83, 9.99, 2.24], [5.31, 6.95, 0.67], [8.16, 1.69, 2.5], [0.67, 0.08, 0.79], [9.92, 1.97, 7.76], [1.76, 4.69, 0.5], [2.17, 2.03, 1.96], [9.95, 7.37, 8.46], [3.59, 5.64, 1.78], [7.44, 1.21, 6.38], [5.45, 6.53, 3.1], [9.94, 7.77, 0.7], [8.33, 6.61, 3.07], [2.59, 3.42, 2.56], [5.2, 7.09, 8.17], [5.53, 0.5, 0.2], [3.03, 3.63, 3.89], [0.46, 6.73, 7.32], [9.62, 3.8, 3.03], [4.22, 5.82, 3.01], [0.96, 7.48, 4.96], [7.59, 7.59, 9.59], [5.09, 0.02, 6.59], [4.07, 5.69, 5.54], [7.58, 9.45, 1.22], [4.99, 0.71, 3.06], [3.09, 1.96, 9.89], [3.07, 3.0, 6.37], [6.58, 9.73, 0.27], [8.23, 6.8, 5.87], [5.97, 6.88, 7.02], [1.11, 4.11, 7.65], [9.47, 0.68, 7.69], [9.85, 6.28, 2.94], [3.64, 7.3, 8.26], [0.75, 8.68, 4.29], [9.98, 5.01, 5.23], [2.99, 5.64, 6.37]], "H": [[9.19, 2.42, 10.03], [5.23, 9.19, 6.25], [4.69, 9.87, 3.14], [1.68, 10.03, 0.36], [4.16, 1.28, 3.49], [3.0, 9.97, 6.81], [0.12, 0.4, 4.97], [8.66, 4.92, 9.07], [3.56, 8.38, 8.53], [6.8, 10.2, 3.97], [2.8, 9.65, 4.06]]}}, "density": {"method": "It's an input.", "g_per_cm3": 1.81}, "pressure": {"method": "The static pressure at that density, in r²SCAN+rVV10 by our DFT code.", "known_error": "It was within 1.5 GPa of VASP's in 19 films. It depends on the quench, and isn't a prediction of a deposited film's stress.", "gpa": 1.3}, "thermal_conductivity": {"method": "Calculated by the harmonic theory of Allen and Feldman, in r²SCAN+rVV10 without spin, by our plane-wave PAW DFT code. That relaxed the cell's atoms again at its volume, to 0.003 eV/Å, and found its force constants by perturbation theory, at 500 eV and the k-point (¼, ¼, ¼). They were interpolated to 4×4×4 wavevectors. The long-ranged forces of the Born charges are left out in this cell, where the filled and empty levels at that k-point, which may be a defect's, lie within 0.5 eV, and the levels there are smeared by 0.05 eV. A mode's diffusivity sums its couplings to the others by the heat flux, and we gave that sum's delta function a Gaussian's standard deviation of 2.4 meV, which is four spacings of the lower half of the modes. The modes have Bose–Einstein statistics, and the structure is frozen at every temperature. Anharmonicity, the long free paths of sound waves, any electrons' heat and a film's interfaces are left out.", "known_error": "It failed its check, and can read far too low. For 17 films of silicon nitride, silicon and carbon at room temperature, it gave a median 0.7 of the measured value, and 0.4 to 1.0 for eight in ten. It told them apart no better than one constant does. Hydrogenated silicon came out at a third of the measured value, and a bulk diamond-like carbon at under a tenth. Three carbon films read 0.8 to 1.5 at room temperature, and 0.4 to 0.9 at 100 K.", "cautions": ["Some of these results are doubtful; see the notes after them."], "at_300_k_w_per_m_k": 1.49, "along_x_y_and_z_at_300_k_w_per_m_k": [1.2, 1.17, 2.1], "by_temperature_w_per_m_k": {"100 K": 0.402, "150 K": 0.709, "200 K": 1.01, "250 K": 1.27, "300 K": 1.49, "400 K": 1.81, "500 K": 2.02, "600 K": 2.15}, "notes_on_the_results": {"cautions": ["In this cell, halving or doubling the Gaussian changes the value at 100 K by 11%."]}}, "run_times": ["r²SCAN+rVV10 relaxation, perturbation theory and Allen–Feldman sums in our DFT code (110 atoms): 458 s on 16 vCPUs (AMD EPYC)."]}